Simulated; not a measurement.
{"formula": "Hg2GeO4", "space_group": "Fddd", "property": "Seebeck coefficient against doping and temperature", "of": {"carriers": "electrons"}, "method": {"name": "Boltzmann equation at a constant relaxation time, on HSE06's bands with spin–orbit coupling, as our own script fitted them to its levels and r²SCAN's", "program": "The DFT code and BoltzTraP2 26.3.1", "known_error": "In our only tests with gaps over 1 eV in r²SCAN, on three oxides and TiCoSb, whose gaps reach 2.2 eV, it fell short of all 14 measured coefficients, typically by a third."}, "notes": ["BoltzTraP2 interpolated the bands from 215 k-points that symmetry leaves distinct, and misses further points near the edges by about 2 meV.", "Each mass is that of one parabolic band with as many electrons and the same conductivity or Seebeck coefficient.", "The values without an axis are for grains of all orientations side by side.", "While one sign of carrier conducts, the coefficient depends on how the relaxation time changes with energy, and not on its length. The second set of values has scattering in proportion to the density of states, which in doped crystals missed measurements by more, nearly always falling short, and sometimes had the wrong sign.", "The highest power factor is sought among the dopings of 10¹⁷ to 10²¹ per cm³ that give the coefficient the carriers' own sign, and leave the Fermi level within 0.5 eV of the gap.", "Doping only moves the Fermi level in the static crystal's bands, which is crude at 10²¹ per cm³. Phonon drag and polarons are left out, and whether the crystal can be so doped or so heated isn't calculated.", "The remaining notes are on the crystal's structure and ground state.", "The gap in r²SCAN is typically 20 to 30% too narrow, by our tests."], "caution": "Some of these results are doubtful; see the notes after them.", "structure": {"origin_choice": 2, "cell": {"a": 6.686, "b": 10.81, "c": 11.49}, "sites": [["Hg", "16f", 0.125, 0.4481, 0.125], ["Ge", "8a", 0.125, 0.125, 0.125], ["O", "32h", 0.0191, 0.272, 0.4589]], "relaxed_in": "r²SCAN", "starting_structure": "a measured one from the Crystallography Open Database"}, "values": {"net_doping_per_cm3": [1e+18, 1e+19, 1e+20, 1e+21], "seebeck_coefficient_microvolt_per_K": {"300 K": [-379, -190, -57, null], "600 K": [-469, -274, -107, null], "900 K": [-522, -326, -146, null]}, "seebeck_coefficient_with_scattering_by_density_of_states_microvolt_per_K": {"300 K": [-329, -149, -36, null], "600 K": [-420, -228, -74, null], "900 K": [-473, -278, -106, null]}, "seebeck_coefficient_by_axis_microvolt_per_K": {"a": {"300 K": [-380, -191, -58, null], "600 K": [-470, -276, -108, null], "900 K": [-524, -328, -148, null]}, "b": {"300 K": [-380, -192, -59, null], "600 K": [-471, -277, -109, null], "900 K": [-525, -329, -149, null]}, "c": {"300 K": [-378, -189, -56, null], "600 K": [-467, -272, -105, null], "900 K": [-520, -324, -144, null]}}, "conductivity_over_relaxation_time_1e18_per_ohm_m_s": {"300 K": [0.074, 0.73, 6.9, null], "600 K": [0.071, 0.71, 6.8, null], "900 K": [0.07, 0.69, 6.7, null]}, "conductivity_over_relaxation_time_by_axis_1e18_per_ohm_m_s": {"a": {"300 K": [0.055, 0.55, 5.3, null], "600 K": [0.054, 0.54, 5.3, null], "900 K": [0.053, 0.53, 5.2, null]}, "b": {"300 K": [0.047, 0.47, 4.5, null], "600 K": [0.046, 0.46, 4.5, null], "900 K": [0.045, 0.45, 4.5, null]}, "c": {"300 K": [0.12, 1.2, 11, null], "600 K": [0.11, 1.1, 11, null], "900 K": [0.11, 1.1, 11, null]}}, "fermi_level_above_the_conduction_band_bottom_eV": {"300 K": [-0.05, 0.02, 0.18, null], "600 K": [-0.15, -0.02, 0.17, null], "900 K": [-0.28, -0.09, 0.15, null]}, "conductivity_mass_in_electron_masses": {"300 K": [0.38, 0.39, 0.41, null], "600 K": [0.39, 0.4, 0.41, null], "900 K": [0.4, 0.41, 0.42, null]}, "seebeck_mass_in_electron_masses": {"300 K": [0.41, 0.41, 0.42, null], "600 K": [0.41, 0.41, 0.42, null], "900 K": [0.42, 0.42, 0.42, null]}, "highest_power_factor_over_relaxation_time_1e10_W_per_m_K2_s": {"300 K": 2.9, "600 K": 8.0, "900 K": 14}, "doping_at_that_power_factor_per_cm3": {"300 K": 2e+19, "600 K": 7e+19, "900 K": 1e+20}, "seebeck_coefficient_at_that_power_factor_microvolt_per_K": {"300 K": -133, "600 K": -133, "900 K": -136}, "gap_of_these_bands_eV": 2.47}, "ground_state": {"method": "r²SCAN", "program": "dft", "energy_above_hull_meV_per_atom": 2, "magnetic_order": "none"}, "notes_on_the_results": {"notes": ["The bands are r²SCAN's, corrected by a fit to HSE06's own levels at 38 k-points. Near the edges the fit misses a point that is left out of it by about 6 meV, on average.", "The bands have a gap of 2.47 eV, against a gap of 1.57 eV in r²SCAN with spin–orbit coupling.", "Within 0.3 eV of their bottom, the conduction bands have minima at Γ (one valley).", "A null Seebeck coefficient at one doping is where the Fermi level would lie over 0.5 eV beyond the gap, which wasn't calculated."]}, "run_times": {"this_property": ["r²SCAN+SOC single point with band energies, 6 runs (14 atoms, 45 k-points): from 8 s (bands at 12 k-points) to 34 s (bands at 85 k-points) on 16 vCPUs, summing to 2.2 min.", "Gaussian-process model of a hybrid's correction to the bands, 3 runs: 1 to 2 s each on 4 vCPUs (AMD EPYC), summing to 4 s.", "HSE06+SOC single point with band energies, 3 runs (14 atoms, 3×3×3 k-mesh, light settings): from 1.9 min (bands at 9 k-points) to 3.2 min (bands at 12 k-points) on 16 vCPUs (Intel Xeon), summing to 6.9 min.", "BoltzTraP2, band interpolation and Boltzmann transport (14 atoms, 9 bands, 215 irreducible k-points): 5 s on 4 vCPUs (AMD EPYC).", "BoltzTraP2, band interpolation and search for valleys (14 atoms, 9 bands, 215 irreducible k-points): 3 s on 4 vCPUs (AMD EPYC).", "Together these used 2.4 vCPU-hours."]}}